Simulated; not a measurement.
{"formula": "PtS2", "space_group": "P-3m1", "property": "core-level binding energy in X-ray photoemission", "of": {"line": "S 2p3/2"}, "method": {"name": "HSE06 without the valence electrons' spin–orbit coupling, with a core electron taken out of one atom in a supercell of 54 atoms, and the valence electrons relaxed (ΔSCF)", "program": "dft", "known_error": "In our tests without moments, this calculation in HSE06 missed 25 measured lines of B to Ti by 0.45 eV on average, mostly on the low side."}, "notes": ["The hole leaves the supercell charged. The DFT code adds 0.14 eV for its periodic images, with the electrons' permittivity of 9.9 to 17.4 that it gives in r²SCAN.", "Counted from the valence band's top, an energy tells as much of that top as of the atom's charge, and a spectrum that is counted from the Fermi level would lie higher.", "The energies are the calculation's own, with no measured line to set their scale. In the supercell, the DFT code's search for a lower state of the electrons was off. Satellites, vibrations and surfaces are left out."], "caution": "The crystal's structure or ground state is in some doubt; see the notes after the results.", "values": {"binding_energy_from_the_valence_band_top_eV": 161.32, "counted_from": "the valence band's top"}, "structure": {"cell": {"a": 3.552, "c": 5.127}, "sites": [["Pt", "1a", 0, 0, 0], ["S", "2d", "1/3", "2/3", 0.2391]], "relaxed_in": "r²SCAN+rVV10", "starting_structure": "a measured one from the Crystallography Open Database"}, "ground_state": {"method": "r²SCAN+rVV10", "program": "dft", "energy_above_hull_meV_per_atom": 0, "magnetic_order": "none"}, "notes_on_the_results": {"notes": ["The same calculation in plain r²SCAN gives 163.48 eV. Part of that difference is the core's own, and alike in all of the element's crystals.", "The remaining notes are on the crystal's structure and ground state.", "At its size, the gap in r²SCAN+rVV10 is typically 20 to 40% too narrow, by our tests, and can be under half the real one."]}, "run_times": {"this_property": ["HSE06 single point (3 atoms, 144 k-points): 7 s on 16 vCPUs (AMD EPYC).", "r²SCAN DFPT permittivity and Born charges with their ground state (3 atoms, 700 k-points, 700-point k-mesh for the density and further k-points of its own for the field's response): 20 s on 4 vCPUs (AMD EPYC).", "pydefect, image-charge correction: 1 s on 4 vCPUs (Intel Xeon).", "HSE06 ΔSCF core-level binding energy from a ground state and a spin-polarised core-hole run (54 atoms, 2×2×2 k-mesh): 12 min on 32 vCPUs (AMD EPYC).", "r²SCAN+rVV10 single point (3 atoms, 144 k-points): 4 s on 4 vCPUs (AMD EPYC).", "r²SCAN single point (3 atoms, 144 k-points): 9 s on 4 vCPUs (Intel Xeon).", "r²SCAN ΔSCF core-level binding energy from a ground state and a spin-polarised core-hole run (54 atoms, 2×2×2 k-mesh): 27 s on 16 vCPUs (AMD EPYC).", "Together these used 6.7 vCPU-hours."]}}